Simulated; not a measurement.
{"formula": "Y2Pd2Cu3", "space_group": "C2/m", "property": "plasma frequency and Fermi velocity", "method": {"name": "r²SCAN", "program": "The DFT code and BoltzTraP2 26.3.1", "known_error": "In our tests on 28 metals, its plasma frequencies missed the measured ones by 13% in the median and were mostly too high, most of all in the magnets Fe and FeSn, at 1.7 and 2.6 times the measured."}, "notes": ["BoltzTraP2 interpolated the bands from 1257 irreducible k-points. The sums over the Fermi surface are at 300 K, without spin–orbit coupling. The plasma frequency is Drude's, unscreened. All electrons are taken to have one mean free path λ, which isn't calculated. Correlations that make electrons heavier are left out."], "values": {"plasma_frequency_eV": 4.35, "rms_fermi_velocity_1e5_m_per_s": 5.06, "resistivity_times_mean_free_path_1e-16_ohm_m2": 14.3, "lowest_plasma_frequency_eV": 3.16, "highest_plasma_frequency_eV": 4.95, "resistivity_times_mean_free_path_along_best_axis_1e-16_ohm_m2": 11.3, "resistivity_times_mean_free_path_along_worst_axis_1e-16_ohm_m2": 24.2}, "structure": {"cell": {"a": 9.591, "b": 4.276, "c": 6.386, "beta": 110.6}, "sites": [["Y", "4i", 0.3525, 0, 0.2467], ["Pd", "4i", 0.3603, 0, 0.791], ["Cu", "2a", 0, 0, 0], ["Cu", "4i", 0.1046, 0, 0.4245]], "relaxed_in": "r²SCAN", "starting_structure": "a calculated one from the Alexandria database"}, "ground_state": {"method": "r²SCAN", "program": "dft", "energy_above_hull_meV_per_atom": 52, "magnetic_order": "none"}, "notes_on_the_results": {"notes": ["The plasma frequency is 4.95 eV at 2° from the normal to the ab plane, 4.72 along b and 3.16 at 2° from a, with a root mean square of 4.35. On their own k-mesh, these sums have 0.49 states per eV and atom at the Fermi level.", "The resistivity times λ is 11.3 × 10⁻¹⁶ Ω m² normal to the ab plane, 12.4 along b and 24.2 along a, with a harmonic mean of 14.3."]}, "run_times": {"this_property": ["r²SCAN single point with band energies, 5 runs (7 atoms, 400 k-points): from 11 s (bands at 168 k-points) to 19 s (bands at 1,257 k-points) on 16 vCPUs (AMD EPYC), summing to 67 s.", "BoltzTraP2, band interpolation and Boltzmann transport, 3 runs (7 atoms, 5 bands): from 4 s (168 irreducible k-points) to 10 s (1,257 irreducible k-points) on 4 vCPUs (AMD EPYC), summing to 20 s.", "Together these used 19 vCPU-minutes."]}}